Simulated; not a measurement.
{"formula": "Pr3Pd6Sb5", "space_group": "Pmmn", "property": "orbital make-up of the electronic states", "method": {"name": "r²SCAN, with Löwdin's projections of the states", "program": "our DFT code", "known_error": "In our tests on 61 crystals, our DFT code and VASP agreed within 0.05 eV on a centre and 1 point on a share nine times in ten, but another choice of orbitals often changes a share by 10 to 60% of itself, and typically moves a centre by 0.1 eV, or by 0.3 for an early metal's d and 0.7 for a metal's p."}, "notes": ["Our DFT code projects the states on free atoms' orbitals, made orthogonal by Löwdin's method, and our own script averages over energy, so counts and shares are approximate.", "A shell's centre is the mean energy of the middle 80% of its filled states, over all its element's atoms, and its marks are the means around their 10% and 90% points. Its count includes its share of the bonds, so a formally empty shell has one too.", "Energies are from the Fermi level, and states are counted down to −12 eV, or −17 for Pr 5d, Sb 5s and Sb 5p. A shell may have gaps between its marks, so its centre is a mean and needn't be a level. Weight in a distant band can pull a mark far out, and the centre too.", "Densities of states are of both spins, and are converged to about 5%, except beside narrow peaks and in dips. Those at the Fermi level are averaged over about 0.1 eV, so beside a steep edge they take in its tail.", "The rest of the states lies in shells that aren't named, such as most elements' outer s, or in no orbital, as between the atoms. Most metals' empty p shells aren't projected on, so their neighbours' counts and shares take in part of that weight.", "The d shell of Pr is wide enough to take in part of the neighbours' states, so its weight in the filled states and at the Fermi level can be too high.", "These states are calculated without spin–orbit coupling, which would split Sb 5p.", "The remaining notes are on the crystal's structure and ground state.", "Pr is calculated as trivalent, with its 4f electrons held in the core, so their moment and levels are left out. Its PAW file is pslibrary's, regenerated with an added f projector that was set by agreement with VASP.", "The ground state's values with spin–orbit coupling are our DFT code's without it, plus the changes that VASP finds in r²SCAN, since our DFT code can't add it with our PAW files that hold 4f electrons in the core."], "values": {"filled_shells": {"Pr 5d": {"electrons_per_atom": 2.2, "centre_eV": -2.44, "lower_mark_eV": null, "upper_mark_eV": -0.3}, "Pd 4d": {"electrons_per_atom": 9.4, "centre_eV": -3.19, "lower_mark_eV": -4.8, "upper_mark_eV": -1.5}, "Sb 5s": {"electrons_per_atom": 1.5, "centre_eV": -9.95, "lower_mark_eV": -10.7, "upper_mark_eV": -5.2}, "Sb 5p": {"electrons_per_atom": 3.5, "centre_eV": -3.38, "lower_mark_eV": -5.3, "upper_mark_eV": -0.7}}, "states_at_the_fermi_level_per_eV_per_atom": 0.43, "mean_states_per_eV_per_atom_in_ranges_from_the_fermi_level": {"−1.5 to 0 eV": 0.64, "−0.3 to 0 eV": 0.48, "0 to 0.3 eV": 0.39, "0 to 1.5 eV": 0.35}, "shares_at_the_fermi_level_percent": {"Sb 5p": 34, "Pr 5d": 30, "Pd 4d": 26, "Sb 5s": 2, "the rest": 7}, "states_at_the_fermi_level_per_eV_per_atom_of_its_element": {"Pr 5d": 0.6, "Pd 4d": 0.26, "Sb 5s": 0.028, "Sb 5p": 0.41}}, "structure": {"origin_choice": 2, "cell": {"a": 4.463, "b": 13.489, "c": 10.262}, "sites": [["Pr", "2a", 0.25, 0.25, 0.2434], ["Pr", "4e", 0.25, 0.5774, 0.2468], ["Pd", "2b", 0.25, 0.75, 0.0117], ["Pd", "2b", 0.25, 0.75, 0.4802], ["Pd", "4e", 0.25, 0.0867, 0.9943], ["Pd", "4e", 0.25, 0.5681, 0.6064], ["Sb", "2a", 0.25, 0.25, 0.8402], ["Sb", "4e", 0.25, 0.1225, 0.5207], ["Sb", "4e", 0.25, 0.586, 0.8614]], "relaxed_in": "r²SCAN", "starting_structure": "a calculated one from the Materials Project"}, "ground_state": {"method": "r²SCAN", "program": "our DFT code", "energy_above_hull_meV_per_atom": 0, "magnetic_order_without_4f_moments": "none"}, "notes_on_the_results": {"notes": ["Part of Pr 5d lies far down, among the s bands, which pull its lower mark down to −7.2 eV, so that isn't given as a value.", "Within 1.5 eV of the Fermi level the density of states, per eV and atom and averaged over about 0.1 eV, is highest (0.81) at −1.25 eV. Within 1.5 eV of the Fermi level it is lowest (0.27) at +0.45 eV."]}, "run_times": {"this_property": ["Our DFT code, r²SCAN single point with density of states (28 atoms, 96 k-points, 525-point k-mesh for the density of states): 4.5 min on 16 vCPUs (Intel Xeon)."]}}